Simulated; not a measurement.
{"material": "amorphous Si₄₇Se₅₃", "family": "selector and phase-change alloys", "design": {"base": "Se", "second": "Si", "second_percent": 47, "third": null, "third_percent": 0, "fourth": null, "fourth_percent": 0}, "nominal_atomic_percent": {"Se": 53.0, "Si": 47.0}, "method": "One cell of this glass, which learned potentials quenched from the melt and DFT then relaxed. One cell's values scatter about the glass's. The melts were cooled under a load, which was chosen to bring six trial glasses near their measured densities. So fast a quench leaves more disorder than a real glass has, and the composition may really crystallise or unmix. VASP then calculated the cells in r²SCAN+rVV10 at one k-point, without spin. A cell counts as relaxed if no force is over 0.15 eV/Å. A learned potential proposes how the ions follow a strain or a field, and directions in which it slides are pinned. That can leave one cell's modulus a fifth too high. The moduli are Voigt's averages, an upper bound. Neighbours are counted within 0.4 Å of the sum of their covalent radii but not across four-membered rings, and their means are over the atoms. The mean bond length averages each kind of bond's median. The formation energy is from the elements' crystals and molecules, whose runs had their own cutoff and k-meshes, with no correction. The electrons' responses are plain r²SCAN's. The spectrum is of independent electrons on a finer mesh, with the empty bands raised by HSE06's shift. Tauc's line is fitted where α is 100,000 to 400,000 per cm. The index is at 1550 nm, from that spectrum alone. The index leaves out the defects' absorption, below the Tauc gap or under 0.25 eV in r²SCAN. A nearly gapless cell's index can be a fifth from the others'.", "check_against_measurements": {"summary": "Against measurements on chalcogenide films and glasses, this method's mean error, and its root-mean-square error in a change, were: density 3% low and 4% (32 cases, and 1 with no value); Young's modulus 14% low and 20% (32 cases); index 7% high and 11% (18 cases); dielectric constant κ 4% high and 24% (8 cases, and 2 with no value); Tauc gap 22% low and 29% (27 cases). Over amorphous materials of all sorts, they were 1% high and 2% for 50 bond lengths, and 1% high and 13% for 53 coordination numbers. Between like materials the Tauc gap did no better than predicting no change. There were too few cases to judge dielectric constant κ. No formation energy or thermal conductivity was compared.", "properties": {"density": {"bar": "met", "least_change_taken_as_resolved": "10%"}, "Young's modulus": {"bar": "missed, with an error in a change of 20%, against a bar of 13% and 44% for predicting no change", "least_change_taken_as_resolved": "22%"}, "refractive index": {"bar": "missed, with an error in a change of 11%, against a bar of 3.5% and 22% for predicting no change", "least_change_taken_as_resolved": "13%"}, "mean bond length": {"bar": "missed, with an error in a change of 2.7% among films, against a bar of 2% and 22% for predicting no change", "least_change_taken_as_resolved": "4%"}, "mean coordination number": {"bar": "missed, with an error in a change of 13% (15% among films), against a bar of 10% and 69% for predicting no change", "least_change_taken_as_resolved": "17%"}}, "failed": {"Tauc gap, between like materials": "an error in a change of 29%, against a bar of 9% and 24% for predicting no change"}}, "atoms_in_the_cell": {"Se": 53, "Si": 47}, "density_g_per_cm3": 3.286, "youngs_modulus_gpa": 28.745, "mean_coordination": 2.94, "mean_bond_length_angstrom": 2.319, "formation_energy_ev_per_atom": -0.253, "static_dielectric_constant": 8.043, "refractive_index": 2.473, "tauc_gap_ev": 1.948, "bulk_modulus_gpa": 21.509, "shear_modulus_gpa": 11.252, "electronic_dielectric_constant": 6.065, "hse06_gap_between_levels_at_gamma_ev": 1.127, "failures": [], "structure_from_the_learned_potential": {"cubic_cell_side_angstrom": 13.966, "positions_angstrom": {"Se": [[0.839, 1.174, 12.264], [2.549, 13.22, 9.437], [0.577, 0.521, 2.281], [12.815, 9.324, 6.695], [5.899, 10.757, 4.37], [10.121, 3.549, 8.112], [8.229, 4.665, 5.171], [9.736, 13.768, 9.616], [3.709, 13.435, 5.667], [8.937, 13.657, 1.417], [0.903, 9.789, 9.639], [2.705, 10.097, 6.354], [8.81, 6.863, 8.181], [13.716, 12.568, 5.558], [5.57, 7.099, 6.765], [3.64, 8.569, 1.102], [11.667, 1.14, 13.427], [3.951, 0.579, 13.063], [11.322, 0.954, 4.507], [11.394, 6.084, 3.598], [3.612, 2.62, 9.901], [10.518, 9.559, 13.141], [2.813, 5.795, 4.574], [5.335, 5.076, 12.514], [6.807, 7.797, 10.704], [10.391, 12.042, 6.805], [8.419, 8.151, 4.655], [6.265, 0.4, 8.119], [12.108, 4.561, 0.182], [8.236, 3.671, 0.901], [0.802, 4.028, 2.44], [13.468, 5.41, 6.173], [4.623, 3.014, 5.592], [1.832, 4.327, 12.863], [3.104, 7.37, 11.594], [0.326, 7.255, 2.711], [10.831, 10.569, 3.525], [7.94, 7.339, 13.944], [12.66, 11.969, 11.289], [2.196, 6.644, 8.122], [12.572, 6.806, 9.53], [2.223, 10.903, 12.623], [12.987, 11.981, 0.869], [6.174, 4.177, 8.325], [3.145, 12.115, 2.08], [7.251, 0.615, 4.645], [5.722, 6.217, 2.899], [12.75, 1.084, 8.026], [0.945, 2.017, 5.447], [6.994, 12.379, 11.421], [0.381, 3.709, 9.474], [6.831, 10.22, 0.676], [4.644, 10.315, 9.75]], "Si": [[11.796, 13.777, 6.443], [13.731, 5.389, 12.753], [12.804, 0.255, 11.613], [11.199, 6.321, 1.311], [1.394, 8.906, 11.693], [0.171, 5.655, 8.328], [8.337, 4.715, 8.909], [8.531, 0.12, 11.536], [5.456, 0.933, 6.047], [11.472, 1.232, 9.996], [12.597, 10.121, 2.088], [9.103, 6.179, 3.684], [10.781, 3.491, 10.359], [2.608, 11.14, 10.361], [4.505, 4.392, 2.062], [1.703, 7.224, 0.884], [0.837, 9.004, 5.55], [0.06, 7.724, 13.234], [8.903, 5.841, 1.365], [11.905, 10.978, 5.448], [12.084, 8.429, 0.499], [9.97, 13.556, 13.338], [4.61, 7.157, 4.692], [4.22, 2.415, 3.392], [5.992, 1.718, 13.285], [4.032, 9.453, 4.551], [2.375, 4.959, 1.049], [11.41, 11.652, 13.177], [7.345, 6.06, 12.169], [6.735, 0.064, 0.819], [1.828, 2.198, 3.314], [1.333, 6.75, 6.006], [5.972, 3.797, 0.349], [13.566, 0.639, 4.278], [2.746, 9.989, 2.703], [5.88, 2.206, 9.467], [4.639, 12.59, 3.76], [12.742, 4.816, 10.692], [8.594, 4.198, 11.176], [0.551, 9.461, 3.257], [7.308, 2.143, 11.377], [5.72, 0.502, 2.927], [4.89, 8.822, 11.48], [4.847, 10.192, 13.435], [6.096, 12.119, 13.563], [7.719, 6.643, 6.201], [2.8, 0.839, 11.084]]}}, "structure_relaxed_by_dft": {"cubic_cell_side_angstrom": 14.064, "positions_angstrom": {"Se": [[0.797, 1.243, 12.364], [2.621, 13.316, 9.663], [0.456, 0.546, 2.23], [13.067, 9.536, 6.907], [5.87, 10.756, 4.064], [10.185, 3.615, 8.197], [8.199, 4.682, 5.146], [9.818, 13.886, 9.698], [3.83, 13.397, 5.736], [9.01, 14.058, 1.398], [0.992, 9.849, 9.939], [2.814, 10.058, 6.375], [8.806, 6.908, 8.158], [13.842, 12.661, 5.6], [5.541, 7.079, 6.763], [3.464, 8.521, 1.054], [11.636, 1.084, 13.448], [3.925, 0.758, 13.3], [11.423, 0.922, 4.567], [11.336, 5.998, 3.579], [3.674, 2.629, 10.032], [10.855, 9.497, 13.058], [2.753, 5.829, 4.652], [5.422, 5.108, 12.549], [6.841, 7.852, 10.729], [10.516, 12.099, 6.879], [8.386, 8.174, 4.657], [6.272, 0.443, 8.126], [12.198, 4.623, 0.201], [8.288, 3.792, 0.904], [0.787, 3.952, 2.473], [13.512, 5.484, 6.244], [4.626, 2.971, 5.5], [1.833, 4.384, 12.956], [3.347, 7.551, 11.79], [0.131, 7.171, 2.884], [10.976, 10.483, 3.646], [7.854, 7.464, 0.011], [12.773, 12.079, 11.402], [2.087, 6.793, 8.218], [12.603, 6.836, 9.662], [2.393, 11.01, 12.873], [12.956, 12.047, 0.952], [6.224, 4.187, 8.362], [2.766, 12.126, 2.339], [7.227, 0.54, 4.554], [5.677, 6.175, 2.878], [12.806, 1.129, 8.088], [1.011, 1.904, 5.44], [6.704, 12.948, 11.235], [0.353, 3.776, 9.534], [7.911, 10.761, 13.981], [4.741, 10.472, 9.93]], "Si": [[11.921, 13.846, 6.517], [13.822, 5.449, 12.848], [12.889, 0.271, 11.686], [11.236, 6.388, 1.294], [1.59, 9.0, 11.996], [0.099, 5.724, 8.407], [8.366, 4.781, 8.976], [8.556, 0.177, 11.579], [5.484, 0.901, 6.019], [11.544, 1.26, 10.078], [12.703, 10.131, 2.128], [9.062, 6.207, 3.673], [10.826, 3.528, 10.446], [2.704, 11.23, 10.621], [4.494, 4.37, 2.005], [1.607, 7.143, 1.11], [0.86, 9.082, 5.611], [0.154, 7.714, 13.427], [8.905, 5.973, 1.337], [12.054, 11.041, 5.54], [12.265, 8.442, 0.507], [9.929, 13.549, 13.411], [4.59, 7.149, 4.677], [4.22, 2.352, 3.305], [6.051, 1.763, 13.374], [4.04, 9.441, 4.483], [2.32, 4.921, 1.08], [11.484, 11.695, 13.258], [7.396, 6.207, 12.23], [6.792, 0.066, 0.744], [1.83, 2.117, 3.292], [1.284, 6.822, 6.079], [6.032, 3.856, 0.308], [13.65, 0.588, 4.275], [2.686, 9.886, 2.677], [5.936, 2.23, 9.542], [4.55, 12.613, 3.697], [12.811, 4.839, 10.796], [8.633, 4.308, 11.265], [0.512, 9.391, 3.306], [7.395, 2.234, 11.463], [5.677, 0.417, 2.839], [5.13, 9.095, 11.776], [5.557, 10.161, 13.947], [6.311, 12.282, 13.438], [7.693, 6.655, 6.199], [2.823, 0.876, 11.26]]}}, "run_times": ["melt and quench on a learned NEP in LAMMPS, and an anneal on PET-MAD-S 1.6, 6 runs (100 atoms): 1,243 to 1,873 s each on 4 vCPUs (AMD EPYC).", "r²SCAN+rVV10 relaxation in VASP, 6 runs (100 atoms): 239 to 1,357 s each on 16 vCPUs (AMD EPYC, Intel Xeon).", "r²SCAN response to a field in VASP, 3 runs (100 atoms): 1,744 to 2,015 s each on 16 vCPUs (AMD EPYC).", "r²SCAN+rVV10 force constants in VASP, 3 runs (100 atoms): 387 to 1,050 s each on 16 vCPUs (AMD EPYC, Intel Xeon).", "r²SCAN+rVV10 elastic constants in VASP, 6 runs (100 atoms): 806 to 1,376 s each on 16 vCPUs (AMD EPYC, Intel Xeon).", "HSE06 levels in VASP, 4 runs (100 atoms): 167 to 260 s each on 16 vCPUs (AMD EPYC, Intel Xeon).", "r²SCAN optical spectrum in VASP, 4 runs (100 atoms): 433 to 663 s each on 16 vCPUs (AMD EPYC).", "r²SCAN response to a field in VASP, with no result: 76 s on 16 vCPUs (AMD EPYC)."]}